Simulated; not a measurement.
{"formula": "Li2CoAlO4", "space_group": "C2/m", "property": "refractive index and optical absorption", "method": {"name": "r²SCAN+U by independent particles, moved to HSE06's gap, without excitons, local fields, phonons or spin–orbit coupling", "program": "dft"}, "notes": ["The onsets share the error of HSE06's gap. In our tests on eight compounds of Cr, Fe, Co or Ni without moments, HSE06's gap was always wider than the measured one, by 0.5 to 2.3 eV, about as much as it lay above plain r²SCAN's.", "Coordinates of k are in the reciprocal axes of the conventional cell.", "The remaining notes are on the crystal's structure and ground state.", "In a compound of low-spin Fe, Co or Ni without moments, the gap in r²SCAN+U can be too wide as well as too narrow."], "caution": "Some of these results are doubtful; see the notes after them.", "structure": {"cell": {"a": 9.548, "b": 2.8, "c": 4.844, "beta": 99.77}, "sites": [["Li", "4i", 0.2555, 0, 0.7551], ["Co", "2a", 0, 0, 0], ["Al", "2d", 0, 0.5, 0.5], ["O", "4i", 0.1089, 0, 0.3733], ["O", "4i", 0.3911, 0, 0.1337]], "relaxed_in": "r²SCAN+U (U = 2.3 eV on Co)", "starting_structure": "a calculated one from the Materials Project"}, "values": {"refractive_index_at_long_wavelengths": 1.95, "electronic_permittivity": 3.8, "refractive_index_at_589_nm": 2.0, "refractive_index_at_589_nm_by_polarisation": {"nearly perpendicular to the bc plane": 1.9, "along b": 2.04, "at 3° from c": 2.05}, "birefringence_at_long_wavelengths": 0.134, "birefringence_at_589_nm": 0.152, "abbe_number": 28, "onset_of_direct_absorption_at_1_per_μm_eV": 4.78, "onset_above_band_gap_eV": 0.23, "onset_of_direct_absorption_at_10_per_μm_eV": 4.85, "direct_absorption_at_589_nm_per_μm": 0, "efficiency_of_an_ideal_solar_cell_0.5_μm_thick_by_direct_absorption_percent": 0.0}, "ground_state": {"method": "r²SCAN+U", "program": "dft", "energy_above_hull_meV_per_atom": 0, "magnetic_order": "none"}, "notes_on_the_results": {"notes": ["The shift to HSE06's gap, of 1.39 eV, is probably set by d or f levels. It would then be false for the other transitions, and this spectrum far from the real one.", "Every transition is moved up by 1.39 eV, which makes the least direct gap 4.55 eV, as in HSE06. That is also its band gap.", "The transition across r²SCAN+U's least direct gap, at the zone-boundary point k = (1, 0, −0.5), is forbidden or nearly so: its Kane energy 2|p|²/m is under 0.01 eV. The first transition at that point whose mean Kane energy is 1 eV or more lies 1.21 eV higher.", "Some polarisation reaches 1 per μm at 4.67 eV, and at 4.82 eV all of them do, a spread of 0.15 eV. The first polarisation lies at 39° from a and the last along b, 90° apart.", "Up to 12 eV, the mean ε₂, smoothed by 0.1 eV, has peaks of 4.1 at 5.5 eV, 4.7 at 7.3 eV and 1.6 at 10.0 eV.", "If this gap lies between the filled and the empty d levels of Co, HSE06 may overstate it, since in pyrite it sets such levels over 1 eV farther apart than GW does (Zhang and Jiang, 2021, Front. Chem. 9, 747972). The onsets would then be too high, and the index too low."], "on_the_method": {"known_error": "In our test on pyrite, in which so large a shift was set by d levels, this method put the edge of absorption over 1 eV too high."}}, "run_times": {"this_property": ["HSE06 single point with band energies (8 atoms, 80 k-points, bands at 10 k-points): 12 s on 16 vCPUs (Intel Xeon).", "r²SCAN+U single point with independent-particle optics (8 atoms, 648 k-points, 324-point k-mesh for the optics, 48 bands, k·p interpolation between the k-points): 48 s on 4 vCPUs (Intel Xeon).", "r²SCAN+U single point with independent-particle optics (8 atoms, 648 k-points, 1 k-point for the optics, 17 empty bands): 31 s on 4 vCPUs (Intel Xeon).", "Together these used 8.5 vCPU-minutes."]}}